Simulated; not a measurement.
{"formula": "SrRu2Ge2", "space_group": "Fddd", "property": "electric field gradients and quadrupole couplings", "method": {"name": "r²SCAN", "program": "dft", "known_error": "In our tests on 74 crystals, 83 quadrupole couplings of various elements lay typically 10% from the measured ones, and within 25% four times in five, though small ones can be far off."}, "notes": ["The gradients are for atoms at rest. Vzz is the tensor's principal value of largest size. A coupling is the size of eQVzz/h, for the isotope's tabulated quadrupole moment Q (Stone, IAEA, INDC(NDS)-0833, 2021)."], "caution": "Some of these results are doubtful; see the notes after them.", "values": {"sites": {"Sr": {"Vzz_1e21_V_per_m2": 6.31, "asymmetry": 0.62, "isotope": "87Sr", "quadrupole_coupling_size_MHz": 46.5, "highest_NQR_line_MHz": 7.51}, "Ru": {"Vzz_1e21_V_per_m2": 7.2, "asymmetry": 0.16, "isotope": "101Ru", "quadrupole_coupling_size_MHz": 80.1, "highest_NQR_line_MHz": 23.9}, "Ge": {"Vzz_1e21_V_per_m2": 15.9, "asymmetry": 0.67, "Vzz_axis": "at 81° to its shortest bond (to Ru)", "isotope": "73Ge", "quadrupole_coupling_size_MHz": 75.1, "highest_NQR_line_MHz": 12.1}}}, "structure": {"origin_choice": 2, "cell": {"a": 6.151, "b": 10.396, "c": 12.822}, "sites": [["Sr", "8a", 0.125, 0.125, 0.125], ["Ru", "16g", 0.125, 0.125, 0.5047], ["Ge", "16f", 0.125, 0.4449, 0.125]], "relaxed_in": "r²SCAN", "starting_structure": "a calculated one from the Alexandria database"}, "ground_state": {"method": "r²SCAN", "program": "dft", "energy_above_hull_meV_per_atom": 0, "magnetic_order": "none"}, "notes_on_the_results": {"notes": ["By Löwdin's projections, Ge's p orbital along the axis of Vzz holds 0.84 electrons, and the two across it 0.97 each on average. These counts move charge from anions to cations, so they compare only between sites with like neighbours, and to about 0.03 electron. In our tests an imbalance of under 0.2 electron followed the gradient poorly.", "At Sr and Ru, a coarser mesh of k-points may change the gradient by up to a quarter, or by 0.04 × 10²¹ V/m² where it is small."]}, "run_times": {"this_property": ["r²SCAN single point with electric field gradients, 2 runs (10 atoms): 11 s (900 k-points) and 25 s (1,920 k-points) on 16 vCPUs (AMD EPYC).", "r²SCAN single point (10 atoms, 432 k-points): 37 s on 4 vCPUs (AMD EPYC).", "Together these used 12 vCPU-minutes."]}}